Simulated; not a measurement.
{"formula": "FeScF6", "space_group": "Fm-3m", "property": "band gap and magnetic moments under pressure", "method": {"name": "r²SCAN+U (U = 2.5 eV on Fe), from cells of slightly less and more volume with the shape and atoms relaxed, at 0 K", "program": "dft", "known_error": "In our tests of r²SCAN on nine mostly stiff crystals without moments, the gap's dE/d ln V was on average 1.0 eV from the measured one and its dE/dP 7 meV per GPa, though a soft crystal's error per GPa can be many times that, and those tests say nothing of a magnet's slopes."}, "notes": ["The remaining notes are on the crystal's structure and ground state.", "In our tests on five chlorides and bromides, the gap in r²SCAN with a U was up to 1.5 eV too narrow. We have tested no fluoride, whose gap may be several eV too narrow.", "r²SCAN+U can choose the wrong magnetic order, or give one to a crystal that really has none."], "caution": "Some of these results are doubtful; see the notes after them.", "structure": {"cell": {"a": 7.892}, "sites": [["Fe", "4a", 0, 0, 0], ["Sc", "4b", 0.5, 0.5, 0.5], ["F", "24e", 0.2449, 0, 0]], "relaxed_in": "r²SCAN+U (U = 2.5 eV on Fe)", "starting_structure": "a calculated one from the Alexandria database"}, "values": {"gap_slope_with_pressure_meV_per_GPa": 5.3, "gap_slope_with_log_volume_eV": -0.56, "least_direct_gap_slope_with_log_volume_eV": -0.57, "log_moment_slope_with_log_volume": 0.01, "hydrostatic_bulk_modulus_GPa": 106}, "ground_state": {"method": "r²SCAN+U", "program": "dft", "energy_above_hull_meV_per_atom": 12, "band_gap_eV": 4.36, "magnetic_order": "antiferromagnetic"}, "notes_on_the_results": {"notes": ["With 2% less and more volume (steps of 0.02 in ln V), and the shape and atoms relaxed, in the same magnetic order, the pressure changes by +2.21 and −2.02 GPa, which is a bulk modulus of 106 GPa.", "The r²SCAN+U gap changes by +8 meV when squeezed and by −15 meV when stretched, so dE/d ln V is −0.56 eV and dE/dP is 5.3 meV per GPa. The two sides differ, so that slope is rough.", "The gap stays direct, so the least direct gap has nearly the same slope.", "The integral of the spin density's size, which is 0.63 μB per atom, changes by −0.03% when squeezed and by +0.03% when stretched, so d ln m/d ln V is 0.01.", "Its elastic constants didn't settle whether the structure is mechanically stable, and these results are for it with its symmetry kept.", "A slope of under 1 eV in the volume is within the method's error, so even its sign is unsure."]}, "run_times": {"this_property": ["r²SCAN+U relaxation in a fixed cell, 5 runs (16 atoms, 196 k-points, spin-polarised): from 11 s to 14 s (both of those: 1 step) on 16 vCPUs (AMD EPYC), summing to 64 s.", "r²SCAN+U single point with band energies, 3 runs (16 atoms, 196 k-points, bands at 26 k-points, spin-polarised): 11 to 15 s each on 16 vCPUs, summing to 38 s.", "Together these used 27 vCPU-minutes."]}}